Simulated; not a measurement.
{"material": "amorphous SiO₂/largely crystalline HfO₂ with an oxide layer of 50% V and 50% Zr", "family": "dipole layers between amorphous silica and largely crystalline hafnia", "design": {"dopant": "V", "codopant": "Zr", "share": 50}, "added_cations_1e14_per_cm2": {"V": 3.63, "Zr": 3.63}, "method": "Learned potentials made this structure. NEP89 quenched the two films, and PET-MAD relaxed them, and then, with every mass set to 25 u, melted the middle of the stack at 5000 K, held it at 3200 K for 4.5 ps, cooled it to 1400 K in 9 ps and then to 100 K, and relaxed it. r²SCAN at 500 eV (PAW, Γ point, dipole correction) then relaxed it for up to 12 steps, towards 0.12 eV/Å. Atoms tagged 0 stayed where the potentials put them, and those tagged 2 moved as one body. The undoped stacks' and crystalline oxides' values were calculated beforehand in the DFT code, with the same PAW files. A threshold shift is the vacuum step of a blank, which is the same stack with a layer of HfO₂, less this stack's.", "check_against_measurements": "This method missed its check: for six elements, differences between mean shifts were 0.32 V off, where 0.25 was allowed and predicting no change gives 0.44. That supports a large change's direction, and not its size. The other quantities are unchecked. No measured shift was compared for V. No measured shift was compared for Zr.", "limits": "There is no silicon channel, gate metal or fixed charge, and the layer was put at the interface by hand. The potentials have no explicit long-range electrostatics. PET-MAD's energies favour large dipoles more than r²SCAN's do, so it probably exaggerates differences between layers. The slab's free faces can set its gap. The melt's height is fixed by an assumed volume for each oxide, which the added thickness mostly repeats.", "note": "This is one small glass. Its step scatters from glass to glass by 0.6 to 1.2 V, depending on the layer, so only the mean of many is a prediction. A state's shares are as the DFT code divides it among the atoms, and another division would give other shares.", "zero_of_the_shifts": "The blank only adds HfO₂ to HfO₂, which should shift nothing, yet its vacuum step lies 0.26 ± 0.05 V from that of the stack with no layer, for an unknown cause. So the zero of these shifts is unsure by about that much, and those from the blank were mostly more negative than the measured ones. This layer's mean shift is negative from the blank and positive from the stack with no layer, so the calculation doesn't show which way it moves a threshold.", "threshold_shift_of_all_cells_V": {"mean": -0.211, "standard_error": 0.069, "cells": 127, "mean_from_the_stack_with_no_layer": 0.052}, "r2SCAN": {"vacuum_step_hafnia_less_silica_eV": -0.918, "slab_gap_eV": 2.182, "highest_filled_state_shares": {"O": 0.96, "Si": 0.02, "Hf": 0.02, "Zr": 0.0, "V": 0.0}, "lowest_empty_state_shares": {"O": 0.24, "Si": 0.01, "Hf": 0.02, "Zr": 0.01, "V": 0.72}, "threshold_shift_V": 0.464, "largest_force_left_eV_per_angstrom": 0.119, "dopants": {"V": {"effective_coordination_number": 4.1, "oxygen_bond_angstrom": 1.75, "share_of_its_oxygens_on_Si": 0.39, "share_of_its_oxygens_on_Hf": 0.44}, "Zr": {"effective_coordination_number": 5.07, "oxygen_bond_angstrom": 2.056, "share_of_its_oxygens_on_Si": 0.38, "share_of_its_oxygens_on_Hf": 0.57}}, "Si_O_Si_bridges": 37, "oxygens_on_one_Si": 22, "O_O_bonds": 0}, "structure_from_the_learned_potentials": {"cell_angstrom": [10.5, 10.5, 30.0], "elements": "O O Si Si Si O O O Si O O Si O O Si O Si O Si Si O O O O O Si O Si O O O O Si O Si Si O O Si O O O O Si O O O O O O Si O O Si O O O O O O Si O Si O Si Si O O O Si Si O O O O O O O Hf O O Hf O Hf O Hf Hf O Hf O Hf Hf O O Hf O O O Hf O O O O O O Hf O O Hf O O Hf O O Hf O Hf O Hf O Hf Hf Hf O Hf O Hf O O O Hf O O O O O O O O O Hf O O Hf Zr O O O V O O O Zr O O O O O O O O V V O Zr Zr V O O O", "tags": "11100011100110011011101000011110000000100010011110101111001111101011100022111121112122111221121122212221122111211111211112212211121212112211111211111111111111111111111111", "positions_angstrom": [[4.342, 8.694, 12.07], [10.338, 2.989, 11.772], [0.967, 6.604, 11.068], [5.177, 0.056, 6.959], [10.236, 8.836, 7.345], [8.065, 0.122, 8.659], [3.96, 3.658, 15.13], [2.482, 9.683, 10.266], [6.2, 2.866, 11.714], [1.141, 4.42, 7.739], [4.697, 5.555, 5.779], [5.327, 3.143, 14.452], [7.587, 2.892, 12.61], [2.021, 5.082, 5.374], [1.091, 3.98, 6.173], [2.514, 7.106, 11.256], [6.721, 10.34, 17.289], [6.965, 6.523, 6.922], [9.239, 10.27, 9.706], [4.928, 4.924, 9.613], [0.956, 6.15, 9.513], [5.476, 10.496, 8.522], [8.045, 6.913, 9.303], [4.266, 1.364, 6.56], [8.49, 2.088, 6.93], [3.159, 6.142, 5.905], [2.283, 10.496, 5.589], [5.633, 0.5, 10.021], [0.289, 5.617, 12.117], [1.85, 1.858, 10.53], [5.611, 6.303, 10.163], [9.384, 10.019, 6.549], [2.674, 8.983, 6.103], [4.204, 9.258, 6.68], [2.622, 1.268, 6.573], [8.585, 3.684, 6.586], [8.774, 4.814, 7.766], [2.877, 6.382, 7.492], [2.665, 0.74, 9.71], [6.706, 0.15, 6.353], [2.934, 7.616, 5.221], [1.292, 8.655, 6.934], [5.776, 7.351, 16.319], [8.154, 0.487, 7.08], [1.854, 2.555, 5.994], [7.173, 7.439, 11.899], [3.297, 4.874, 9.492], [6.596, 1.073, 18.409], [5.556, 3.825, 10.58], [9.471, 7.399, 7.153], [3.23, 3.609, 16.551], [7.084, 4.106, 5.995], [7.944, 5.138, 11.183], [0.379, 1.675, 11.113], [6.548, 1.571, 10.778], [3.912, 8.457, 14.71], [10.009, 3.853, 5.74], [5.543, 4.683, 8.142], [8.932, 9.766, 11.241], [10.18, 8.823, 13.931], [7.188, 6.434, 10.607], [9.21, 3.395, 19.238], [2.841, 8.676, 11.526], [2.164, 1.002, 8.132], [4.645, 8.498, 16.136], [2.068, 5.464, 8.555], [9.076, 8.656, 16.23], [4.147, 1.093, 10.236], [5.037, 3.013, 12.852], [8.352, 6.4, 7.785], [6.032, 5.204, 6.669], [10.206, 9.215, 8.926], [9.226, 3.378, 23.135], [1.721, 10.239, 22.516], [5.069, 9.28, 20.107], [4.86, 3.779, 20.093], [2.741, 8.214, 21.043], [6.589, 9.713, 13.359], [3.163, 8.639, 22.964], [1.986, 6.969, 18.92], [10.076, 5.256, 20.998], [8.669, 8.639, 19.65], [9.805, 8.723, 24.779], [5.764, 3.796, 21.91], [1.751, 1.644, 24.441], [2.932, 1.603, 22.778], [7.762, 2.049, 14.782], [4.928, 5.81, 21.914], [7.577, 7.156, 16.969], [3.98, 3.421, 22.931], [8.538, 1.46, 22.93], [0.458, 0.188, 20.733], [10.391, 8.562, 20.702], [6.662, 4.795, 23.675], [5.765, 10.427, 21.874], [9.81, 1.803, 21.304], [9.617, 7.073, 22.894], [7.064, 7.786, 24.706], [5.788, 6.659, 23.754], [7.436, 9.1, 21.123], [9.732, 10.214, 22.64], [1.356, 3.595, 22.641], [1.832, 8.691, 24.594], [6.746, 2.003, 22.083], [10.114, 4.637, 16.747], [0.478, 6.965, 24.354], [1.575, 6.855, 22.656], [1.529, 9.848, 19.09], [5.801, 7.4, 20.728], [2.445, 5.211, 20.947], [1.744, 5.07, 24.664], [4.827, 1.852, 19.104], [8.364, 6.171, 15.381], [6.653, 3.981, 14.876], [8.984, 1.712, 18.205], [4.561, 1.316, 20.994], [8.571, 5.283, 22.896], [1.402, 4.373, 18.921], [0.617, 3.327, 20.501], [9.197, 3.733, 14.46], [0.978, 6.853, 20.675], [2.875, 5.216, 22.955], [0.363, 3.427, 24.335], [9.155, 0.031, 19.378], [8.234, 8.582, 23.301], [9.747, 1.462, 24.623], [1.633, 0.788, 17.537], [9.778, 6.795, 18.702], [9.962, 1.199, 9.883], [7.231, 10.376, 23.299], [3.461, 5.056, 19.157], [9.768, 5.253, 24.676], [1.168, 9.967, 15.849], [5.248, 8.431, 22.517], [7.279, 6.918, 22.298], [4.524, 6.76, 19.284], [3.793, 6.806, 24.016], [4.159, 0.063, 23.202], [3.356, 8.405, 17.124], [0.521, 1.734, 18.971], [8.52, 5.226, 19.487], [7.484, 4.626, 21.113], [4.2, 3.352, 17.849], [0.539, 10.312, 24.229], [3.307, 8.811, 19.122], [0.471, 0.471, 12.217], [2.84, 5.147, 16.999], [7.337, 6.978, 19.442], [9.693, 10.097, 15.586], [7.868, 0.416, 16.314], [2.116, 2.462, 16.571], [9.159, 0.565, 14.282], [0.972, 5.989, 17.396], [1.928, 1.755, 20.999], [7.676, 5.229, 17.589], [3.574, 0.581, 18.308], [1.882, 9.033, 12.807], [1.139, 6.913, 15.677], [7.342, 9.021, 18.018], [0.132, 8.001, 11.274], [5.384, 9.906, 16.534], [6.1, 8.824, 12.138], [10.338, 9.345, 12.325], [8.182, 2.85, 16.643], [9.212, 4.354, 12.483], [1.914, 8.455, 14.804], [8.631, 4.564, 15.952], [6.228, 9.618, 10.623], [5.839, 1.65, 14.889], [10.165, 0.885, 16.811]]}, "structure_after_r2SCAN": {"cell_angstrom": [10.5, 10.5, 30.0], "elements": "O O Si Si Si O O O Si O O Si O O Si O Si O Si Si O O O O O Si O Si O O O O Si O Si Si O O Si O O O O Si O O O O O O Si O O Si O O O O O O Si O Si O Si Si O O O Si Si O O O O O O O Hf O O Hf O Hf O Hf Hf O Hf O Hf Hf O O Hf O O O Hf O O O O O O Hf O O Hf O O Hf O O Hf O Hf O Hf O Hf Hf Hf O Hf O Hf O O O Hf O O O O O O O O O Hf O O Hf Zr O O O V O O O Zr O O O O O O O O V V O Zr Zr V O O O", "tags": "11100011100110011011101000011110000000100010011110101111001111101011100022111121112122111221121122212221122111211111211112212211121212112211111211111111111111111111111111", "positions_angstrom": [[4.214, 8.737, 12.133], [10.129, 3.018, 11.734], [0.874, 6.651, 11.058], [5.177, 0.056, 6.959], [10.236, 8.836, 7.345], [8.065, 0.122, 8.659], [3.621, 4.078, 15.085], [2.374, 9.764, 10.337], [6.008, 2.959, 11.749], [1.141, 4.42, 7.739], [4.697, 5.555, 5.779], [4.983, 3.503, 14.426], [7.356, 3.033, 12.684], [2.021, 5.082, 5.374], [1.091, 3.98, 6.173], [2.396, 7.184, 11.301], [6.305, 10.823, 17.319], [6.965, 6.523, 6.922], [9.249, 10.286, 9.68], [4.897, 4.997, 9.584], [0.951, 6.183, 9.5], [5.476, 10.496, 8.522], [8.029, 6.96, 9.284], [4.266, 1.364, 6.56], [8.49, 2.088, 6.93], [3.159, 6.142, 5.905], [2.283, 10.496, 5.589], [5.564, 0.566, 10.016], [0.211, 5.607, 12.072], [1.788, 1.934, 10.56], [5.561, 6.4, 10.089], [9.384, 10.019, 6.549], [2.674, 8.983, 6.103], [4.204, 9.258, 6.68], [2.622, 1.268, 6.573], [8.585, 3.684, 6.586], [8.774, 4.814, 7.766], [2.877, 6.382, 7.492], [2.579, 0.796, 9.73], [6.706, 0.15, 6.353], [2.934, 7.616, 5.221], [1.292, 8.655, 6.934], [5.359, 7.838, 16.389], [8.154, 0.487, 7.08], [1.854, 2.555, 5.994], [7.083, 7.526, 11.868], [3.276, 4.892, 9.495], [6.152, 1.555, 18.427], [5.488, 3.932, 10.591], [9.471, 7.399, 7.153], [2.85, 4.076, 16.5], [7.084, 4.106, 5.995], [7.839, 5.212, 11.147], [0.295, 1.745, 11.104], [6.417, 1.671, 10.812], [3.594, 8.965, 14.705], [10.009, 3.853, 5.74], [5.543, 4.683, 8.142], [8.863, 9.836, 11.199], [9.925, 9.149, 13.944], [7.126, 6.529, 10.569], [8.7, 3.883, 19.242], [2.707, 8.746, 11.595], [2.164, 1.002, 8.132], [4.258, 8.994, 16.157], [2.068, 5.464, 8.555], [8.696, 9.092, 16.222], [4.076, 1.151, 10.18], [4.787, 3.188, 12.827], [8.352, 6.4, 7.785], [6.032, 5.204, 6.669], [10.206, 9.215, 8.926], [8.693, 3.89, 23.13], [1.187, 10.75, 22.511], [4.566, 9.769, 20.084], [4.322, 4.269, 20.102], [2.239, 8.716, 21.03], [6.426, 9.703, 13.464], [2.63, 9.151, 22.96], [1.486, 7.476, 18.889], [9.557, 5.778, 20.974], [8.172, 9.13, 19.679], [9.272, 9.234, 24.775], [5.237, 4.305, 21.922], [1.218, 2.156, 24.436], [2.399, 2.114, 22.773], [7.427, 2.431, 14.815], [4.396, 6.319, 21.921], [7.19, 7.633, 16.968], [3.447, 3.932, 22.926], [8.004, 1.971, 22.926], [-0.047, 0.691, 20.721], [9.905, 9.048, 20.705], [6.128, 5.306, 23.671], [5.237, 10.929, 21.879], [9.299, 2.313, 21.294], [9.084, 7.584, 22.889], [6.53, 8.297, 24.701], [5.255, 7.17, 23.75], [6.918, 9.62, 21.124], [9.198, 10.725, 22.635], [0.822, 4.106, 22.637], [1.299, 9.202, 24.59], [6.219, 2.518, 22.074], [9.606, 5.139, 16.7], [-0.056, 7.477, 24.35], [1.041, 7.366, 22.651], [1.057, 10.359, 19.09], [5.282, 7.895, 20.728], [1.938, 5.722, 20.923], [1.21, 5.581, 24.659], [4.366, 2.339, 19.098], [7.848, 6.631, 15.338], [6.298, 4.39, 14.785], [8.528, 2.2, 18.203], [4.047, 1.816, 20.981], [8.038, 5.794, 22.891], [0.898, 4.879, 18.9], [0.093, 3.83, 20.503], [8.846, 4.13, 14.474], [0.498, 7.351, 20.662], [2.341, 5.727, 22.951], [-0.17, 3.939, 24.331], [8.698, 0.51, 19.375], [7.7, 9.094, 23.296], [9.214, 1.974, 24.618], [1.186, 1.302, 17.533], [9.241, 7.29, 18.633], [9.988, 1.209, 9.821], [6.697, 10.887, 23.294], [2.979, 5.537, 19.135], [9.234, 5.764, 24.671], [0.764, 10.433, 15.886], [4.714, 8.942, 22.513], [6.742, 7.435, 22.299], [4.012, 7.246, 19.283], [3.26, 7.317, 24.011], [3.626, 0.575, 23.198], [2.898, 8.914, 17.069], [0.042, 2.25, 18.957], [8.008, 5.711, 19.476], [6.949, 5.13, 21.099], [3.811, 3.828, 17.809], [0.006, 10.824, 24.224], [2.814, 9.296, 19.104], [0.323, 0.58, 12.243], [2.389, 5.583, 16.978], [6.84, 7.466, 19.481], [9.335, 10.545, 15.631], [7.49, 0.86, 16.367], [1.73, 2.928, 16.527], [8.805, 0.921, 14.289], [0.481, 6.427, 17.404], [1.416, 2.273, 20.991], [7.194, 5.703, 17.563], [3.112, 1.079, 18.319], [1.69, 9.125, 12.828], [0.786, 7.333, 15.692], [6.909, 9.489, 18.024], [-0.026, 7.991, 11.328], [4.961, 10.406, 16.576], [5.968, 8.865, 12.197], [10.229, 9.43, 12.32], [7.742, 3.325, 16.651], [9.09, 4.457, 12.453], [1.604, 8.888, 14.914], [8.128, 5.026, 15.889], [6.108, 9.719, 10.718], [5.502, 2.054, 14.981], [9.744, 1.407, 16.791]]}, "run_times": ["melt and quench of 2 cells with the learned potential PET-MAD, 64 runs (170 atoms): 2,926 to 6,431 s each on 4 vCPUs (AMD EPYC, Intel Xeon).", "r²SCAN relaxation, 128 runs (170 atoms): 110 to 1,240 s each on 16 vCPUs (AMD EPYC, Intel Xeon).", "HSE06 single point, 3 runs (170 atoms): 637 to 2,384 s each on 16 vCPUs (AMD EPYC, Intel Xeon)."]}